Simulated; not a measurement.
{"formula": "MnAuSn", "space_group": "F-43m", "property": "magnetic ground state among collinear orders", "method": {"name": "r²SCAN", "program": "dft", "known_error": "On metals of V to Ni other than oxides and halides in our tests, it told rightly whether a magnet has a net moment or is an antiferromagnet in 82 of 96, made strong magnets' net moments 14% too large on average, and gave moments to 13 of 22 that have no magnetic order. Its competing phases and elements may have used one too. Put on one zero, their energies agreed within 0.13 meV per atom in nine of ten, but about one magnetic run in fifty ended in another state."}, "notes": ["The moments are spins alone, and a site's is that within a sphere whose radius is about 0.4 of its atom's shortest bond.", "The values with spin–orbit coupling rest on a further run, with no atom moved and the spins started along c. All the others leave it out.", "The polarisation is averaged over about 0.1 eV.", "Moments that are too large can reverse the polarisation's sign, as they do in iron.", "In our tests r²SCAN made most magnetic metals' net moments too large, a few by over half. A weak moment can be several times too large, and even a large one may not be real.", "r²SCAN's large moments on Mn made several metals' volumes over 5% too large in our tests."], "caution": "Some of these results are doubtful; see the notes after them.", "structure": {"cell": {"a": 6.344}, "sites": [["Mn", "4a", 0, 0, 0], ["Au", "4c", 0.25, 0.25, 0.25], ["Sn", "4b", 0.5, 0.5, 0.5]], "relaxed_in": "r²SCAN", "starting_structure": "a calculated one from the Materials Project"}, "values": {"magnetic_order": "ferromagnetic", "kind_of_order_is_decided_in_this_method": true, "net_moment_μB_per_formula_unit": 4.21, "magnetisation_T": 0.77, "site_moments_μB": {"Mn": 4.25, "Au": 0.04, "Sn": -0.08}, "spin_polarisation_at_fermi_level_percent": 25, "with_spin_orbit": {"sizes_of_spin_moments_μB": {"Mn": 4.24}, "net_spin_moment_μB_per_formula_unit": 4.2}, "without_it_on_the_same_k_points": {"sizes_of_spin_moments_μB": {"Mn": 4.24}, "net_spin_moment_μB_per_formula_unit": 4.2}, "list_of_orders": [{"order": "parallel spins", "energy_meV_per_magnetic_atom": 0}, {"order": "spins opposed in 1/4 of the Mn–Mn pairs at 4.49 Å and half at 6.34 Å", "energy_meV_per_magnetic_atom": 71}, {"order": "spins opposed in 2/3 of the Mn–Mn pairs at 4.49 Å and none at 6.34 Å", "energy_meV_per_magnetic_atom": 105}, {"order": "spins opposed in 2/3 of the Mn–Mn pairs at 4.49 Å and 1/3 at 6.34 Å", "energy_meV_per_magnetic_atom": 130}]}, "measured": ["The measured magnetic order is ferromagnetic (quoted by Pan et al., Materials, 2019).", "A real order can be non-collinear, or repeat over a longer distance than any of the few arrangements that are calculated.", "Measured: ordered moment 3.8 μB (for Mn).", "Measured: saturation moment per atom 1.267 μB (saturation magnetisation)."], "ground_state": {"method": "r²SCAN", "program": "dft", "energy_above_hull_meV_per_atom": 0}, "notes_on_the_results": {"notes": ["By their coarse meshes of k-points, the list's energies can be several meV off.", "This is the lowest state found from five collinear starts. The list's distances and energies, per Mn, are from rougher runs with fewer k-points, on the structure relaxed from parallel spins. With the two compared states relaxed and with the full k-points, the best other state of short period lies 114 meV per Mn higher. An order that turns over less often, as with two layers up and two down, lies closer to parallel spins, at +71 meV per Mn in the rougher runs, but isn't counted as the best other state. The list leaves out further states, from +153 up."]}}